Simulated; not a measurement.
{"formula": "RhGeTe", "space_group": "Pbca", "property": "point defect", "of": {"defect": "interstitial H"}, "method": {"name": "HSE06 supercell at one k-point, with the atoms held where r²SCAN left them after a search in PBEsol, and corrected for its size", "program": "VASP 6.6.1, with our DFT code for the band gap and the permittivities, and pydefect 0.10.1 for the correction", "known_error": "Hydrogen's levels were 0.09 eV from measured ones on average in eight semiconductors."}, "notes": ["Charges from +1 to −1 were calculated, in a supercell of 96 atoms whose images lie 12.8 Å apart. There, at one mean-value k-point, away from Γ, VASP relaxed 14 defect structures with PBEsol, and then, with r²SCAN, the best at each charge that the defect held. A relaxation stops, often at its first step in the second functional, once it is predicted to gain under 4 meV more in the first or 8 meV in the second, and that gain is counted. One that runs out of steps may have up to 50 meV left. The size correction (after Kumagai and Oba) uses a static permittivity of 26 to 29 by axis, from our DFT code's perturbation theory with r²SCAN. That functional gives this crystal a direct gap of only 0.49 eV, so the permittivity is a rough one, from a coarse k-mesh that avoids the points of high symmetry.", "This method can miss carriers that trap themselves on low-spin Co in its oxides, so it may miss one on Rh here, and a shallow level may in truth be deep.", "Only its likeliest places were calculated, so a lower one may have been missed. Only the nearest neighbours are listed, so longer bonds may be left out.", "A shallow level's depth isn't the hybrid's own, since the model takes its mass and permittivity from the study in r²SCAN."], "caution": "Some of these results are doubtful; see the notes after them.", "structure": {"cell": {"a": 6.39, "b": 6.423, "c": 11.611}, "sites": [["Rh", "8c", 0.0035, 0.1126, 0.1105], ["Ge", "8c", 0.1549, 0.7322, 0.5699], ["Te", "8c", 0.1161, 0.5022, 0.8261]], "relaxed_in": "r²SCAN", "starting_structure": "a calculated one from the Materials Project"}, "values": {"host_band_gap_eV": 0.66, "stable_charges": [1, 0], "transition_levels": [{"charges": "+1/0", "above_valence_band_eV": 0.66, "below_conduction_band_eV": 0.0, "kind": "shallow donor"}]}, "ground_state": {"method": "r²SCAN", "program": "our DFT code", "energy_above_hull_meV_per_atom": 0, "magnetic_order": "none"}, "notes_on_the_results": {"notes": ["VASP then ran HSE06 on two of the defect's structures and on the perfect cell, with the atoms held. Those are the states that were stable in r²SCAN or might become so, and the hybrid hasn't tested any other charge. The valence-band top is the perfect cell's highest level, moved by r²SCAN's step from its k-point to the true top, and the gap of 0.7 eV is HSE06's by our DFT code. These values leave out spin–orbit coupling, which hardly changes the ground state's gap.", "As the Fermi level rises through the gap, the defect's charge goes from +1 to 0. (+1/0) is shallow: no deeper state of its electron was found, and a hydrogen-like model with a calculated band mass of 0.51 free-electron masses binds it by under 0.01 eV. No negative state was found to be stable in the gap.", "Counting from the valence-band top, the study from r²SCAN's energies, in the same gap, has (+1/0) shallow, under 0.01 eV from the conduction-band bottom by a hydrogen-like model.", "At a charge of +1, it has 2 Rh at 1.69 to 1.80 Å.", "In HSE06 some of the charge is in a band at a charge of 0, so that state is left out.", "These further numbers aren't settled. A state at a charge of 0 isn't counted, since some of the charge is in a band. If it is counted, then by HSE06's own states, at +1 and 0, (+1/0) lies 0.15 eV inside the conduction band. The energy of so spread an electron depends on the cell. At its one k-point, the perfect crystal's lowest empty level lies 0.31 eV above the conduction-band bottom, and the electron gains up to 0.07 eV by exchange with itself.", "The remaining notes are on the crystal's structure and ground state.", "The ground state's band edges weren't searched for again with spin–orbit coupling, so its gap with that may be too wide.", "In r²SCAN, a gap as narrow as this crystal's is often half the real one, or less."]}, "run_times": {"this_property": ["Our DFT code, r²SCAN single point (24 atoms, 18 k-points): 15 s on 4 vCPUs (Intel Xeon 6975P-C).", "Our DFT code, HSE06 single point with band energies (24 atoms, 54 k-points, bands at 5 k-points): 7.0 min on 32 vCPUs (AMD EPYC).", "Our DFT code, HSE06 single point (24 atoms, 54 k-points): 3.8 min on 32 vCPUs (AMD EPYC).", "Our DFT code, r²SCAN single point with band energies (24 atoms, 75 k-points, bands at 4 k-points): 35 s on 4 vCPUs (Intel Xeon 6975P-C).", "Our DFT code, r²SCAN DFPT permittivity and Born charges with their ground state (24 atoms, 18 k-points): 9.4 min on 16 vCPUs (AMD EPYC).", "Our DFT code, r²SCAN DFPT Γ-point phonons with their ground state (24 atoms, 18 k-points): 90 min on 16 vCPUs (AMD EPYC).", "pydefect, finite-size charge corrections, 15 runs: 2 to 3 s each on 4 vCPUs (AMD EPYC), summing to 39 s.", "Its runs, timed or not, include those on the perfect crystal, and the semilocal search for the defect's structures."]}}